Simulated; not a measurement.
{"formula": "CsAuBr3", "space_group": "I4/mmm", "property": "the gap and the moments in a hybrid functional", "method": {"name": "a hybrid functional, starting from the crystal as relaxed in r²SCAN+rVV10", "program": "dft", "settings": {"hybrid": "B3LYP"}, "run_in": "B3LYP", "as_run": ["The DFT code calculated the crystal as relaxed in r²SCAN+rVV10, with no atom moved, in B3LYP, which has 20% exact exchange at every range, with parameters fitted to molecules."], "in_general": "Bands and any moments are made self-consistent in the hybrid from the ground state's magnetic order, with atoms held and without spin–orbit coupling. The less a crystal screens, the more exact exchange it needs. In our tests against 125 nonmagnetic solids' measured gaps, HSE06 was mostly nearer where PBE0 gave under 5 eV, which averaged 0.5 too wide. PBE0 was nearer above. Beyond 6.5 eV both fell short. The DFT code gives the levels and the moments, and our own scripts find the band edges among them."}, "notes": ["The DFT code calculated the crystal as relaxed in r²SCAN+rVV10, with no atom moved, in B3LYP, which has 20% exact exchange at every range, with parameters fitted to molecules."], "values": {"band_gap_by_B3LYP_in_eV": 1.06}, "structure": {"cell": {"a": 7.677, "c": 11.26}, "sites": [["Cs", "4d", 0, 0.5, 0.25], ["Au", "2a", 0, 0, 0], ["Au", "2b", 0, 0, 0.5], ["Br", "4e", 0, 0, 0.2174], ["Br", "8h", 0.2704, 0.2704, 0]], "relaxed_in": "r²SCAN+rVV10", "starting_structure": "a calculated one from the Materials Project"}, "notes_on_the_results": {"notes": ["Band gap (B3LYP): 1.06 eV, indirect, from a point near k = (0.4, 0, 0) to the zone-boundary point k = (0.5, 0, 0.5). At their nearest, the two edges' k-points lie 0.29 Å⁻¹ apart. The least direct gap is 1.10 eV, at a point near k = (0.45, 0, 0.03). r²SCAN+rVV10's own gap is 0.42 eV, from a point near k = (0.4, 0, 0) to a point near k = (0.49, 0, 0.08), and its least direct gap is 0.46 eV. Here k is in the reciprocal axes of the conventional cell."]}, "run_times": {"this_calculation": ["B3LYP single point (10 atoms, 75 k-points): 30 s on 16 vCPUs (AMD EPYC).", "B3LYP single point with band energies (10 atoms, 75 k-points, bands at 3 k-points): 88 s on 16 vCPUs (Intel Xeon).", "Together these used 31 vCPU-minutes."]}}